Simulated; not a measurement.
{"formula": "ZrTi2Ir2In3", "space_group": "Amm2", "property": "electric field gradients and quadrupole couplings", "method": {"name": "r²SCAN", "program": "dft", "known_error": "These runs use's own PAW data, which differ from the ground state's."}, "notes": ["The gradients are for atoms at rest. Vzz is the tensor's principal value of largest size. A coupling is the size of eQVzz/h, for the isotope's tabulated quadrupole moment Q (Stone, IAEA, INDC(NDS)-0833, 2021). A site's number counts its element's sites in the structure's order.", "Spin–orbit coupling is left out, which can move the gradients at and beside Ir and In. In our tests it moved some heavy elements' by next to nothing, and Bi's in Bi₂Se₃ by over half."], "caution": "Some of these results are doubtful; see the notes after them.", "structure": {"cell": {"a": 3.103, "b": 12.882, "c": 7.406}, "sites": [["Zr", "2a", 0, 0, 0], ["Ti", "4d", 0, 0.2097, 0.3698], ["Ir", "4e", 0.5, 0.1717, 0.0834], ["In", "2b", 0.5, 0, 0.3521], ["In", "4e", 0.5, 0.1191, 0.6954]], "relaxed_in": "r²SCAN", "starting_structure": "a calculated one from the Open Quantum Materials Database"}, "values": {"sites": {"Zr": {"Vzz_1e21_V_per_m2": 10.7, "asymmetry": 0.41, "isotope": "91Zr", "quadrupole_coupling_size_MHz": 45.7, "highest_NQR_line_MHz": 13.3}, "Ti": {"Vzz_1e21_V_per_m2": 5.23, "asymmetry": 0.41, "isotope": "49Ti", "quadrupole_coupling_size_MHz": 31.2, "highest_NQR_line_MHz": 6.58}, "Ir": {"Vzz_1e21_V_per_m2": 15.9, "asymmetry": 0.28, "Vzz_axis": "along a", "isotope": "191Ir", "quadrupole_coupling_size_MHz": 315, "highest_NQR_line_MHz": 159}, "In1": {"Vzz_1e21_V_per_m2": -5.5, "asymmetry": 0.64, "isotope": "115In", "quadrupole_coupling_size_MHz": 103, "highest_NQR_line_MHz": 16.5}, "In2": {"Vzz_1e21_V_per_m2": -9.67, "asymmetry": 0.32, "isotope": "115In", "quadrupole_coupling_size_MHz": 180, "highest_NQR_line_MHz": 29.8}}}, "ground_state": {"method": "r²SCAN", "program": "dft", "energy_above_hull_meV_per_atom": 24, "magnetic_order": "none"}, "notes_on_the_results": {"notes": ["By Löwdin's projections in the DFT code, Ir's d orbitals hold 8.00 electrons, and dxy + dx²−y² − (dxz + dyz)/2 − dz² is +0.12, with z along the axis of Vzz. These counts move charge from anions to cations, so they compare only between sites with like neighbours, and to about 0.03 electron. A positive imbalance makes Vzz more positive, but uneven p orbitals, which aren't counted, often outweigh it.", "The gradient at Ir is less sure than the known error says.", "At Zr, Ti, In1 and In2, a coarser mesh of k-points may change the gradient by up to a quarter, or by 0.04 × 10²¹ V/m² where it is small."]}, "run_times": {"this_property": ["r²SCAN single point with electric field gradients (8 atoms, 2,688 k-points): 3.0 min on 4 vCPUs (Intel Xeon).", "r²SCAN single point with electric field gradients on a coarser k-mesh as a check (8 atoms, 1,360 k-points): 62 s on 4 vCPUs (Intel Xeon).", "r²SCAN single point (8 atoms, 600 k-points): 45 s on 4 vCPUs (AMD EPYC).", "Together these used 19 vCPU-minutes."]}}